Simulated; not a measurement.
{"series": "Ions by the loss of OH from SnMeₙ(OH)2, in the gas", "what_changes": "the number of Me ligands, n", "about": "These values are gathered from the members' own records, and the series may have further members that aren't given here. A pair of members is compared in the methods that have both. The methods disagree on it if two put it in opposite orders, each by more than any stated margin, and it's otherwise too close to tell if one is within that margin. Signs are counted likewise. A percentage is null where the mean size is within the margin. Agreement between methods doesn't show that they're right.", "quantities": [{"quantity": "the threshold at 0 K of dissociative attachment, with the electron on what is lost, in eV", "methods_and_checks": ["A threshold is the least energy that an electron has to bring for the parts at rest, with no barrier or resonance calculated, and a negative one means that the step gives out energy. Single points in PySCF, in a triple-zeta basis with diffuse functions (quadruple zeta for CCSD(T)), on ωB97X-D3(BJ) structures, with a shared spin–orbit shift and, unless the value is vertical, zero-point energy. A member may never have been made. Each ion has the lowest form that any start reached. Other isomers weren't searched for, and may lie lower. Thresholds of attachment aren't checked against measurements."], "members": [{"member": "e⁻ + Sn(OH)2 → Sn(OH) + OH⁻", "ωB97M-V": 2.38, "PBE0-D3(BJ)": 2.4, "r²SCAN-D4": 2.43, "B2GP-PLYP-D3(BJ)": 2.36, "CCSD(T)": 2.37}, {"member": "e⁻ + SnMe(OH)2 → SnMe(OH) + OH⁻", "ωB97M-V": 0.7, "PBE0-D3(BJ)": 0.83, "r²SCAN-D4": 0.9, "B2GP-PLYP-D3(BJ)": 0.63, "CCSD(T)": 0.63}, {"member": "e⁻ + SnMe2(OH)2 → SnMe2(OH) + OH⁻", "ωB97M-V": 2.34, "PBE0-D3(BJ)": 2.32, "r²SCAN-D4": 2.27, "B2GP-PLYP-D3(BJ)": 2.3, "CCSD(T)": 2.37}], "agreement": {"margin": 0.05, "all methods": {"on_each_member's_sign": {"agree": 3, "disagree": 0}, "on_each_pair's_order": {"agree": 2, "disagree": 0, "too_close_to_tell": 1}}, "PBE0-D3(BJ) against ωB97M-V": {"on_each_member's_sign": {"agree": 3, "disagree": 0}, "on_each_pair's_order": {"agree": 2, "disagree": 0, "too_close_to_tell": 1}, "mean_difference": 0.0433, "mean_absolute_difference_as_percent_of_the_mean_size": 3.1, "mean_absolute_difference_in_changes_between_members_as_percent_of_their_mean_size": 8.9}, "r²SCAN-D4 against ωB97M-V": {"on_each_member's_sign": {"agree": 3, "disagree": 0}, "on_each_pair's_order": {"agree": 2, "disagree": 0, "too_close_to_tell": 1}, "mean_difference": 0.06, "mean_absolute_difference_as_percent_of_the_mean_size": 5.9, "mean_absolute_difference_in_changes_between_members_as_percent_of_their_mean_size": 16.1}, "B2GP-PLYP-D3(BJ) against ωB97M-V": {"on_each_member's_sign": {"agree": 3, "disagree": 0}, "on_each_pair's_order": {"agree": 2, "disagree": 0, "too_close_to_tell": 1}, "mean_difference": -0.0433, "mean_absolute_difference_as_percent_of_the_mean_size": 2.4, "mean_absolute_difference_in_changes_between_members_as_percent_of_their_mean_size": 3.0}, "CCSD(T) against ωB97M-V": {"on_each_member's_sign": {"agree": 3, "disagree": 0}, "on_each_pair's_order": {"agree": 2, "disagree": 0, "too_close_to_tell": 1}, "mean_difference": -0.0167, "mean_absolute_difference_as_percent_of_the_mean_size": 2.0, "mean_absolute_difference_in_changes_between_members_as_percent_of_their_mean_size": 6.0}}}, {"quantity": "the threshold at 0 K of dissociative ionisation, in eV", "methods_and_checks": ["A threshold is the least energy that an electron has to bring for the parts at rest, with no barrier or resonance calculated, and a negative one means that the step gives out energy. Single points in PySCF, in a triple-zeta basis with diffuse functions (quadruple zeta for CCSD(T)), on ωB97X-D3(BJ) structures, with a shared spin–orbit shift and, unless the value is vertical, zero-point energy. A member may never have been made. Each ion has the lowest form that any start reached. Other isomers weren't searched for, and may lie lower. The check that follows covers only the members that are marked as within it. On 16 measured thresholds of dissociative ionisation (of halomethanes, three hydrides and three carbonyls), ωB97M-V is off by a mean of 0.25 eV (2.1%), which passes the limit of 3% that was set beforehand, as do its trends."], "members": [{"member": "e⁻ + Sn(OH)2 → Sn(OH)⁺ + OH + 2 e⁻", "ωB97M-V": 10.76, "PBE0-D3(BJ)": 10.72, "r²SCAN-D4": 10.84, "B2GP-PLYP-D3(BJ)": 10.76, "CCSD(T)": 10.86}, {"member": "e⁻ + SnMe(OH)2 → SnMe(OH)⁺ + OH + 2 e⁻", "ωB97M-V": 10.64, "PBE0-D3(BJ)": 10.52, "r²SCAN-D4": 10.59, "B2GP-PLYP-D3(BJ)": 10.57, "CCSD(T)": 10.72}, {"member": "e⁻ + SnMe2(OH)2 → SnMe2(OH)⁺ + OH + 2 e⁻", "ωB97M-V": 10.66, "PBE0-D3(BJ)": 10.51, "r²SCAN-D4": 10.58, "B2GP-PLYP-D3(BJ)": 10.62, "CCSD(T)": 10.79}], "agreement": {"margin": 0.05, "all methods": {"on_each_member's_sign": {"agree": 3, "disagree": 0}, "on_each_pair's_order": {"agree": 2, "disagree": 0, "too_close_to_tell": 1}}, "PBE0-D3(BJ) against ωB97M-V": {"on_each_member's_sign": {"agree": 3, "disagree": 0}, "on_each_pair's_order": {"agree": 2, "disagree": 0, "too_close_to_tell": 1}, "mean_difference": -0.103, "mean_absolute_difference_as_percent_of_the_mean_size": 1.0, "mean_absolute_difference_in_changes_between_members_as_percent_of_their_mean_size": 91.7}, "r²SCAN-D4 against ωB97M-V": {"on_each_member's_sign": {"agree": 3, "disagree": 0}, "on_each_pair's_order": {"agree": 2, "disagree": 0, "too_close_to_tell": 1}, "mean_difference": -0.0167, "mean_absolute_difference_as_percent_of_the_mean_size": 0.7, "mean_absolute_difference_in_changes_between_members_as_percent_of_their_mean_size": 133.3}, "B2GP-PLYP-D3(BJ) against ωB97M-V": {"on_each_member's_sign": {"agree": 3, "disagree": 0}, "on_each_pair's_order": {"agree": 2, "disagree": 0, "too_close_to_tell": 1}, "mean_difference": -0.0367, "mean_absolute_difference_as_percent_of_the_mean_size": 0.3, "mean_absolute_difference_in_changes_between_members_as_percent_of_their_mean_size": 58.3}, "CCSD(T) against ωB97M-V": {"on_each_member's_sign": {"agree": 3, "disagree": 0}, "on_each_pair's_order": {"agree": 2, "disagree": 0, "too_close_to_tell": 1}, "mean_difference": 0.103, "mean_absolute_difference_as_percent_of_the_mean_size": 1.0, "mean_absolute_difference_in_changes_between_members_as_percent_of_their_mean_size": 41.7}}}, {"quantity": "the threshold at 0 K of dissociative attachment, with the electron on what remains, in eV", "methods_and_checks": ["A threshold is the least energy that an electron has to bring for the parts at rest, with no barrier or resonance calculated, and a negative one means that the step gives out energy. Single points in PySCF, in a triple-zeta basis with diffuse functions (quadruple zeta for CCSD(T)), on ωB97X-D3(BJ) structures, with a shared spin–orbit shift and, unless the value is vertical, zero-point energy. A member may never have been made. Each ion has the lowest form that any start reached. Other isomers weren't searched for, and may lie lower. Thresholds of attachment aren't checked against measurements."], "members": [{"member": "e⁻ + Sn(OH)2 → Sn(OH)⁻ + OH", "ωB97M-V": 3.29, "PBE0-D3(BJ)": 3.08, "r²SCAN-D4": 3.08, "B2GP-PLYP-D3(BJ)": 3.31, "CCSD(T)": 3.28}, {"member": "e⁻ + SnMe(OH)2 → SnMe(OH)⁻ + OH", "ωB97M-V": 1.82, "PBE0-D3(BJ)": 1.75, "r²SCAN-D4": 1.8, "B2GP-PLYP-D3(BJ)": 1.8, "CCSD(T)": 1.8}, {"member": "e⁻ + SnMe2(OH)2 → SnMe2(OH)⁻ + OH", "ωB97M-V": 2.18, "PBE0-D3(BJ)": 2.14, "r²SCAN-D4": 2.11, "B2GP-PLYP-D3(BJ)": 2.17, "CCSD(T)": 2.22}], "agreement": {"margin": 0.05, "all methods": {"on_each_member's_sign": {"agree": 3, "disagree": 0}, "on_each_pair's_order": {"agree": 3, "disagree": 0}}, "PBE0-D3(BJ) against ωB97M-V": {"on_each_member's_sign": {"agree": 3, "disagree": 0}, "on_each_pair's_order": {"agree": 3, "disagree": 0}, "mean_difference": -0.107, "mean_absolute_difference_as_percent_of_the_mean_size": 4.4, "mean_absolute_difference_in_changes_between_members_as_percent_of_their_mean_size": 11.6}, "r²SCAN-D4 against ωB97M-V": {"on_each_member's_sign": {"agree": 3, "disagree": 0}, "on_each_pair's_order": {"agree": 3, "disagree": 0}, "mean_difference": -0.1, "mean_absolute_difference_as_percent_of_the_mean_size": 4.1, "mean_absolute_difference_in_changes_between_members_as_percent_of_their_mean_size": 12.9}, "B2GP-PLYP-D3(BJ) against ωB97M-V": {"on_each_member's_sign": {"agree": 3, "disagree": 0}, "on_each_pair's_order": {"agree": 3, "disagree": 0}, "mean_difference": -0.00333, "mean_absolute_difference_as_percent_of_the_mean_size": 0.7, "mean_absolute_difference_in_changes_between_members_as_percent_of_their_mean_size": 2.7}, "CCSD(T) against ωB97M-V": {"on_each_member's_sign": {"agree": 3, "disagree": 0}, "on_each_pair's_order": {"agree": 3, "disagree": 0}, "mean_difference": 0.00333, "mean_absolute_difference_as_percent_of_the_mean_size": 1.0, "mean_absolute_difference_in_changes_between_members_as_percent_of_their_mean_size": 4.1}}}]}